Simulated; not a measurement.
{"formula": "ScMg2Sn3", "space_group": "Cmmm", "property": "Bader charges", "method": {"name": "r²SCAN, with Bader's analysis of the density", "program": "our DFT code", "known_error": "In our tests on over 100 crystals, our DFT code's and VASP's mean charges of an element differed by 0.01 e in the median, and by about 0.3 e at most, in perchlorates, where our DFT code's match a calculation with all the electrons."}, "notes": ["Sites are numbered by element in the order of the structure's list, and are given only where an element's atoms differ by 0.05 e or more.", "A Bader charge is not an oxidation state: in a salt it's usually smaller, and in an alloy it also counts how the atoms share the space.", "Our own script averages the atoms' charges, and gives any maximum of the density on a bond between two like atoms of a non-metal or metalloid to those atoms.", "Electrons between the atoms, as in an electride, count as an atom's unless the density has a maximum there.", "The values leave out spin–orbit coupling."], "values": {"mean_charges_e": {"Sc": 1.38, "Mg": 1.48, "Sn": -1.44}, "charges_of_unlike_sites_e": {"Sn1": -1.37, "Sn2": -1.48}, "mean_basin_volumes_Å3": {"Sc": 13.4, "Mg": 7.6, "Sn": 36.3}}, "structure": {"cell": {"a": 4.579, "b": 14.254, "c": 4.209}, "sites": [["Sc", "2a", 0, 0, 0], ["Mg", "4i", 0, 0.3323, 0], ["Sn", "2c", 0.5, 0, 0.5], ["Sn", "4j", 0, 0.1659, 0.5]], "relaxed_in": "r²SCAN", "starting_structure": "a calculated one from the Alexandria database"}, "ground_state": {"method": "r²SCAN", "program": "our DFT code", "energy_above_hull_meV_per_atom": 81, "magnetic_order": "none"}, "run_times": {"this_property": ["Our DFT code, r²SCAN single point with Bader charges (6 atoms, 648 k-points): 19 s on 4 vCPUs (AMD EPYC)."]}}